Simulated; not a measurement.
{"formula": "SrAu2Sb", "space_group": "Cmcm", "property": "Mössbauer parameters", "of": {"nucleus": "121Sb"}, "method": {"name": "r²SCAN", "program": "dft", "known_error": "In our tests its isomer shifts missed 16 measured ones by 0.5 mm/s on average, and its quadrupole couplings missed 83 measured ones of various elements, three of them Sb's, by 10% in the median."}, "notes": ["The parameters are for atoms at rest. Velocities are for the γ ray of 37.13 keV. The coupling is eQVzz, for the ground level's tabulated quadrupole moment Q of −543 mb (Stone, IAEA, INDC(NDS)-0833, 2021).", "The isomer shift is against InSb, from the density at the nucleus by a straight line that is fitted to the measured shifts of 16 sites. In our tests that line put InSb itself at +0.47 mm/s, and not at zero. How well it ranks similar crystals hasn't been tested.", "Spin–orbit coupling is left out, which can move the gradients at and beside Au and Sb. In our tests it moved some heavy elements' by next to nothing, and Bi's in Bi₂Se₃ by over half.", "Where the asymmetry is near 1, the signs and Vzz's axis say little."], "structure": {"cell": {"a": 4.613, "b": 11.528, "c": 7.288}, "sites": [["Sr", "4c", 0, 0.0718, 0.25], ["Au", "8f", 0, 0.3826, 0.0558], ["Sb", "4c", 0, 0.782, 0.25]], "relaxed_in": "r²SCAN", "starting_structure": "a calculated one from the Alexandria database"}, "values": {"sites": {"Sb": {"isomer_shift_mm_per_s": -0.6, "quadrupole_coupling_mm_per_s": -4.14, "Vzz_1e21_V_per_m2": 9.45, "asymmetry": 0.95, "Vzz_axis": "along c"}}}, "ground_state": {"method": "r²SCAN", "program": "dft", "energy_above_hull_meV_per_atom": 112, "magnetic_order": "none"}, "notes_on_the_results": {"notes": ["By Löwdin's projections, Sb's valence shell holds 1.65 s and 3.70 p electrons, of which the p orbital along the axis of Vzz holds 1.19 electrons, and the two across it 1.26 each on average. These counts move charge from anions to cations, so they compare only between sites with like neighbours, and to about 0.03 electron. In our tests an imbalance of under 0.2 electron followed the gradient poorly. In a few test crystals an s electron was worth about −19 mm/s of shift, and a p electron +1."]}, "run_times": {"this_property": ["r²SCAN single point with electric field gradients, 2 runs (8 atoms): 14 s (960 k-points) and 25 s (2,160 k-points) on 16 vCPUs (AMD EPYC).", "r²SCAN single point (8 atoms, 540 k-points): 32 s on 4 vCPUs (AMD EPYC).", "Together these used 13 vCPU-minutes."]}}